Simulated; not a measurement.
{"material": "amorphous Zr₀.₆Al₀.₄O₁.₈ on InSb", "family": "amorphous insulators on silicon, germanium and other cubic channels", "design": {"channel": "InSb", "host": "Zr", "guest": "Al", "share": 0.4, "nitrogen": 0}, "what": "one periodic stack of amorphous Zr₀.₆Al₀.₄O₁.₈ and InSb(001), with two interfaces", "formula": "Al26In48Zr39O129Sb40", "method": "A stack is periodic, with two abrupt interfaces on InSb(001), and has no native oxide, interlayer, hydrogen or fixed charge. Both of the channel's faces end in In. The insulator has just enough extra anions to take the electrons of the faces' cut bonds. The insulator was melted and quenched between the faces by the learned potential PET-MAD, with every mass set to 25 u, under restraints that keep the channel whole, its back bonds free of anions, the anions apart and the film unpolarised. Then r²SCAN relaxed it for up to about eight steps at one k-point, with the channel's inner planes held, and lined up the two sides by the potentials at their atoms. The insulator's edges are medians over 6 cells of the glass alone, which PET-MAD quenched and r²SCAN relaxed. They are from PBE0 with 1/ε∞ of exact exchange, in one snapshot of PET-MAD's zero-point and 300 K vibrations. The channel's edges are HSE06's at r²SCAN's lattice, with the valence edge raised as spin–orbit coupling raises r²SCAN's. The code is our DFT code, but for the channel's lattice and spin–orbit shift and the glass's ε∞, which are VASP's.", "check_against_measurements": {"summary": "This method failed its check, against internal photoemission from one group on 12 channels and photoemission from seven groups on silicon. Between channels, a change in the insulator's conduction edge over the channel's valence edge was 0.68 eV off (root mean square), where 0.5 was allowed and predicting no change gives 0.70. A change of insulator was 0.69 eV off for electrons, against 0.64, and 0.87 for holes, against 0.92. Without silica, both were about twice as far off as predicting no change. Against internal photoemission, the conduction edges of insulators other than silica lay 0.5 eV too low on silicon, on average, and 0.5 eV too high on germanium. Barriers for holes were 0.7 eV too high on average, and Al₂O₃'s and HfO₂'s on silicon 0.9 to 2.3 eV too high. Nine of the alloy channels weren't compared, SiGe among them. The channel's gap, which the barrier for electrons subtracts, is unchecked, as are the density, the permittivity and the bonds.", "properties": {}}, "caveats": ["The potential feels no long-range field, and it sets where the ions near the interface end up, and so the interface's dipole. Melting eight pairs again in r²SCAN moved their mean barriers by up to 0.7 eV, and the standard errors leave that out.", "A stack has a gap if r²SCAN gives it over 0.3 eV at its one k-point. The others are averaged in, and the mean is unsound if they are the majority.", "By our own rule, a cell is partly crystallised if its cations' strongest Bragg peak is over half a perfect crystal's. Glassy ones have 0.15 to 0.4 of it, and some lie between.", "The hybrid's gaps of these glasses can miss those of real films by about 2 eV either way. Silica's is 9.9 eV against a measured 8.9 (Afanas'ev and Stesmans, 2000)."], "caution": "Some of these results are doubtful; see the notes after them.", "this_stack": {"electron_barrier_ev": 2.562, "hole_barrier_ev": 3.502, "r2scan_gap_at_one_k_point_ev": 0.882}, "mean_of_all_stacks": {"electron_barrier_ev": 2.951, "hole_barrier_ev": 3.113, "percent_with_a_gap": 100.0}, "partly_crystallised": false, "strongest_bragg_peak_of_the_cations": 0.181, "mean_atom_of_the_channel_faces": {"bonds_to_insulator_anions": 2.5, "bonds_to_insulator_cations": 0.188, "bonds_along_the_face": 0.0, "share_with_under_four_bonds": 0.062}, "largest_force_left_ev_angstrom": 0.039, "quench_ps": 13.8, "structure_from_learned_potential": {"lattice_angstrom": [[13.113, 0.0, 0.0], [0.0, 13.113, 0.0], [0.0, 0.0, 32.813]], "sites_fractional": [["In", 0.033, 0.0408, 0.508], ["In", 0.2858, 0.2578, 0.4958], ["In", 0.0168, 0.4906, 0.5129], ["In", 0.2664, 0.727, 0.5114], ["In", 0.5119, 0.0472, 0.5226], ["In", 0.772, 0.3093, 0.5081], ["In", 0.4679, 0.4665, 0.477], ["In", 0.7765, 0.7456, 0.491], ["Sb", 0.1348, 0.3754, 0.4532], ["Sb", 0.3897, 0.1084, 0.4507], ["Sb", 0.1355, 0.878, 0.4578], ["Sb", 0.3652, 0.6325, 0.4442], ["Sb", 0.6425, 0.3764, 0.4426], ["Sb", 0.8788, 0.1407, 0.4576], ["Sb", 0.6271, 0.8867, 0.4604], ["Sb", 0.9099, 0.6177, 0.4487], ["In", 0.0014, 0.2517, 0.4022], ["In", 0.2467, 0.9927, 0.4015], ["In", 0.0162, 0.7648, 0.4013], ["In", 0.2439, 0.4983, 0.3981], ["In", 0.5028, 0.2461, 0.4003], ["In", 0.7563, 0.0062, 0.4048], ["In", 0.5107, 0.761, 0.4023], ["In", 0.7654, 0.5132, 0.3987], ["Sb", 0.125, 0.125, 0.3497], ["Sb", 0.375, 0.375, 0.3497], ["Sb", 0.125, 0.625, 0.3497], ["Sb", 0.375, 0.875, 0.3497], ["Sb", 0.625, 0.125, 0.3497], ["Sb", 0.875, 0.375, 0.3497], ["Sb", 0.625, 0.625, 0.3497], ["Sb", 0.875, 0.875, 0.3497], ["In", 0.0, 0.0, 0.2997], ["In", 0.25, 0.25, 0.2997], ["In", 0.0, 0.5, 0.2997], ["In", 0.25, 0.75, 0.2997], ["In", 0.5, 0.0, 0.2997], ["In", 0.75, 0.25, 0.2997], ["In", 0.5, 0.5, 0.2997], ["In", 0.75, 0.75, 0.2997], ["Sb", 0.125, 0.375, 0.2498], ["Sb", 0.375, 0.125, 0.2498], ["Sb", 0.125, 0.875, 0.2498], ["Sb", 0.375, 0.625, 0.2498], ["Sb", 0.625, 0.375, 0.2498], ["Sb", 0.875, 0.125, 0.2498], ["Sb", 0.625, 0.875, 0.2498], ["Sb", 0.875, 0.625, 0.2498], ["In", 0.0, 0.25, 0.1998], ["In", 0.25, 0.0, 0.1998], ["In", 0.0, 0.75, 0.1998], ["In", 0.25, 0.5, 0.1998], ["In", 0.5, 0.25, 0.1998], ["In", 0.75, 0.0, 0.1998], ["In", 0.5, 0.75, 0.1998], ["In", 0.75, 0.5, 0.1998], ["Sb", 0.125, 0.125, 0.1499], ["Sb", 0.375, 0.375, 0.1499], ["Sb", 0.125, 0.625, 0.1499], ["Sb", 0.375, 0.875, 0.1499], ["Sb", 0.625, 0.125, 0.1499], ["Sb", 0.875, 0.375, 0.1499], ["Sb", 0.625, 0.625, 0.1499], ["Sb", 0.875, 0.875, 0.1499], ["In", 0.9942, 0.0053, 0.1001], ["In", 0.2475, 0.2528, 0.1015], ["In", 0.9915, 0.5048, 0.0971], ["In", 0.2406, 0.7613, 0.101], ["In", 0.5021, 0.0023, 0.0977], ["In", 0.749, 0.2506, 0.1002], ["In", 0.4942, 0.5089, 0.0996], ["In", 0.7522, 0.746, 0.0966], ["Sb", 0.1093, 0.3598, 0.0541], ["Sb", 0.3684, 0.1304, 0.0516], ["Sb", 0.1203, 0.8876, 0.0483], ["Sb", 0.3616, 0.6342, 0.0526], ["Sb", 0.6146, 0.3723, 0.0514], ["Sb", 0.8906, 0.1464, 0.0489], ["Sb", 0.6358, 0.8829, 0.0451], ["Sb", 0.871, 0.6245, 0.0401], ["In", 0.0237, 0.2442, 0.9842], ["In", 0.2338, 0.0307, 0.9971], ["In", 0.0641, 0.7114, 0.0018], ["In", 0.2306, 0.49, 0.0087], ["In", 0.4612, 0.2773, 0.0025], ["In", 0.799, 0.9932, 0.0035], ["In", 0.453, 0.8016, 0.0114], ["In", 0.7597, 0.4491, 0.997], ["Zr", 0.9987, 0.0283, 0.8317], ["Zr", 0.7998, 0.6468, 0.5856], ["Zr", 0.3407, 0.8109, 0.8465], ["Al", 0.2172, 0.0065, 0.7855], ["O", 0.8311, 0.4987, 0.6096], ["Zr", 0.6893, 0.4186, 0.6177], ["O", 0.3771, 0.259, 0.5967], ["Zr", 0.6325, 0.8904, 0.6105], ["O", 0.9129, 0.1915, 0.9382], ["Zr", 0.0074, 0.4699, 0.945], ["O", 0.0596, 0.7819, 0.6023], ["O", 0.2909, 0.8434, 0.902], ["Zr", 0.922, 0.8602, 0.5892], ["O", 0.2916, 0.5498, 0.9519], ["Al", 0.2786, 0.9792, 0.5637], ["O", 0.9678, 0.8682, 0.8444], ["Zr", 0.7615, 0.1367, 0.8404], ["O", 0.7681, 0.9057, 0.8036], ["O", 0.3825, 0.0645, 0.5606], ["Zr", 0.2025, 0.676, 0.7532], ["Zr", 0.8476, 0.7756, 0.8317], ["O", 0.1414, 0.9469, 0.8242], ["Zr", 0.3956, 0.1762, 0.7379], ["O", 0.811, 0.6431, 0.7189], ["Zr", 0.3031, 0.3502, 0.691], ["O", 0.7199, 0.2443, 0.7974], ["O", 0.889, 0.7718, 0.7732], ["O", 0.0493, 0.2106, 0.702], ["O", 0.4853, 0.7757, 0.8182], ["Al", 0.9292, 0.0654, 0.9188], ["O", 0.0971, 0.4476, 0.5711], ["O", 0.8673, 0.048, 0.8705], ["Al", 0.5694, 0.3685, 0.9225], ["O", 0.4853, 0.6331, 0.6383], ["O", 0.0849, 0.6047, 0.6267], ["Zr", 0.159, 0.1104, 0.6872], ["O", 0.3965, 0.3358, 0.7463], ["O", 0.4585, 0.8578, 0.7032], ["O", 0.8149, 0.9414, 0.6196], ["O", 0.9653, 0.9527, 0.5504], ["O", 0.0509, 0.3247, 0.8075], ["Zr", 0.8844, 0.3292, 0.7988], ["O", 0.2492, 0.3195, 0.8121], ["Zr", 0.8234, 0.3075, 0.9156], ["O", 0.3878, 0.4808, 0.6958], ["O", 0.0883, 0.3529, 0.9429], ["Al", 0.619, 0.6405, 0.6437], ["Al", 0.0989, 0.7268, 0.6527], ["O", 0.1744, 0.4102, 0.724], ["O", 0.8185, 0.6421, 0.8704], ["O", 0.9057, 0.4781, 0.8192], ["O", 0.9562, 0.5961, 0.5649], ["Al", 0.6479, 0.5288, 0.5411], ["O", 0.8009, 0.2132, 0.5654], ["O", 0.3045, 0.9566, 0.6171], ["O", 0.4314, 0.7745, 0.9489], ["Zr", 0.9839, 0.479, 0.6131], ["O", 0.2077, 0.3555, 0.6444], ["O", 0.4426, 0.9339, 0.8642], ["O", 0.1862, 0.1359, 0.6264], ["O", 0.181, 0.9819, 0.7333], ["Zr", 0.3066, 0.893, 0.6763], ["O", 0.8063, 0.0285, 0.7366], ["O", 0.6209, 0.3012, 0.7223], ["O", 0.9769, 0.6546, 0.8257], ["O", 0.9039, 0.1382, 0.8019], ["Al", 0.3154, 0.5842, 0.8263], ["O", 0.3802, 0.6878, 0.5602], ["O", 0.1112, 0.1185, 0.7982], ["O", 0.1887, 0.6163, 0.6934], ["O", 0.1738, 0.0484, 0.5466], ["O", 0.5222, 0.3428, 0.8708], ["O", 0.4974, 0.4632, 0.943], ["O", 0.434, 0.3233, 0.5044], ["Zr", 0.4442, 0.0439, 0.8178], ["Zr", 0.4507, 0.4897, 0.7543], ["O", 0.8842, 0.9773, 0.9538], ["Al", 0.5982, 0.2709, 0.7765], ["Zr", 0.426, 0.7919, 0.7603], ["O", 0.6772, 0.7451, 0.6112], ["O", 0.5225, 0.5424, 0.5288], ["O", 0.1046, 0.7875, 0.7702], ["O", 0.8978, 0.2722, 0.7419], ["Zr", 0.5745, 0.1916, 0.6738], ["O", 0.3257, 0.3725, 0.9007], ["Zr", 0.6144, 0.8791, 0.8178], ["O", 0.6551, 0.9215, 0.6725], ["Al", 0.9108, 0.5455, 0.8665], ["O", 0.2481, 0.2136, 0.7171], ["O", 0.4274, 0.1476, 0.8698], ["O", 0.1557, 0.7446, 0.8526], ["O", 0.0293, 0.5711, 0.8947], ["O", 0.3369, 0.6572, 0.8723], ["O", 0.8374, 0.7774, 0.5516], ["O", 0.5314, 0.0164, 0.9355], ["O", 0.145, 0.6456, 0.5338], ["Zr", 0.3711, 0.1147, 0.6247], ["O", 0.8724, 0.1496, 0.6795], ["O", 0.5178, 0.0965, 0.627], ["Zr", 0.4331, 0.5572, 0.5845], ["O", 0.0168, 0.0174, 0.6929], ["Zr", 0.0524, 0.883, 0.7195], ["Zr", 0.2372, 0.3956, 0.5884], ["O", 0.8929, 0.3779, 0.9744], ["O", 0.5663, 0.3971, 0.7895], ["Al", 0.1708, 0.1135, 0.9128], ["Al", 0.6787, 0.6664, 0.7415], ["O", 0.2879, 0.7787, 0.7233], ["O", 0.6997, 0.1119, 0.6486], ["O", 0.5248, 0.1092, 0.7179], ["Zr", 0.3023, 0.6985, 0.9322], ["O", 0.641, 1.0, 0.5651], ["Al", 0.9284, 0.2629, 0.568], ["O", 0.5726, 0.1903, 0.5445], ["O", 0.6084, 0.5472, 0.7429], ["Zr", 0.8962, 0.5919, 0.7717], ["Zr", 0.7023, 0.4353, 0.7172], ["O", 0.3586, 0.4394, 0.5567], ["Zr", 0.1623, 0.4322, 0.785], ["O", 0.4311, 0.6464, 0.7333], ["Zr", 0.5603, 0.1321, 0.9023], ["O", 0.6857, 0.7686, 0.8513], ["Al", 0.8742, 0.7344, 0.6867], ["O", 0.3689, 0.9311, 0.9922], ["Al", 0.5919, 0.8348, 0.7039], ["O", 0.8616, 0.8644, 0.7041], ["Zr", 0.7966, 0.0107, 0.674], ["Zr", 0.6747, 0.1444, 0.5876], ["O", 0.2086, 0.2656, 0.5535], ["Al", 0.1463, 0.2306, 0.8237], ["O", 0.4929, 0.8565, 0.601], ["O", 0.5287, 0.2465, 0.9441], ["O", 0.6579, 0.5149, 0.6659], ["Al", 0.0723, 0.6619, 0.5763], ["Zr", 0.4874, 0.3196, 0.5656], ["O", 0.3216, 0.7622, 0.6389], ["O", 0.5188, 0.9522, 0.7798], ["Al", 0.0933, 0.6292, 0.8543], ["Zr", 0.9236, 0.2955, 0.6783], ["Al", 0.3739, 0.8008, 0.5902], ["O", 0.6555, 0.5702, 0.5939], ["O", 0.7786, 0.3583, 0.6696], ["O", 0.3412, 0.3743, 0.9887], ["Zr", 0.3568, 0.2843, 0.8584], ["O", 0.9545, 0.3182, 0.6166], ["Zr", 0.3557, 0.627, 0.6723], ["O", 0.6186, 0.7924, 0.7563], ["O", 0.4965, 0.188, 0.791], ["O", 0.1525, 0.8471, 0.6718], ["O", 0.0527, 0.0633, 0.8924], ["Al", 0.1001, 0.51, 0.7024], ["O", 0.3258, 0.9085, 0.7956], ["O", 0.914, 0.3665, 0.5328], ["O", 0.8237, 0.4525, 0.7539], ["O", 0.6363, 0.7122, 0.6897], ["O", 0.851, 0.2757, 0.8557], ["O", 0.0183, 0.1703, 0.5585], ["O", 0.8695, 0.7203, 0.6336], ["O", 0.3099, 0.7057, 0.7974], ["O", 0.6814, 0.4005, 0.5506], ["O", 0.9983, 0.4531, 0.6759], ["Zr", 0.9407, 0.118, 0.7387], ["O", 0.7484, 0.6411, 0.7944], ["Al", 0.5416, 0.4489, 0.838], ["O", 0.7074, 0.1904, 0.8959], ["O", 0.6981, 0.3794, 0.9396], ["O", 0.2999, 0.8559, 0.5486], ["Al", 0.0861, 0.8259, 0.8223], ["O", 0.4238, 0.5026, 0.8206], ["O", 0.6205, 0.0487, 0.8452], ["O", 0.1794, 0.5419, 0.8323], ["Al", 0.8461, 0.9041, 0.758], ["O", 0.1827, 0.7374, 0.9629], ["O", 0.284, 0.5312, 0.7708], ["O", 0.0596, 0.5548, 0.7532], ["O", 0.0768, 0.5544, 0.9886], ["O", 0.3098, 0.5376, 0.6232], ["Al", 0.144, 0.1593, 0.5751], ["O", 0.7414, 0.6122, 0.5256], ["O", 0.6239, 0.5332, 0.859], ["O", 0.0095, 0.7332, 0.6941], ["O", 0.4182, 0.2387, 0.6745], ["Zr", 0.3952, 0.9369, 0.9304], ["Al", 0.3685, 0.4422, 0.9431], ["O", 0.9717, 0.964, 0.769], ["O", 0.5253, 0.4346, 0.6039], ["O", 0.2786, 0.0415, 0.9307], ["O", 0.8858, 0.4463, 0.9018], ["O", 0.6188, 0.2747, 0.6168], ["O", 0.2081, 0.1972, 0.8714], ["O", 0.3195, 0.0997, 0.7862], ["Al", 0.6971, 0.6328, 0.8465], ["O", 0.1312, 0.1351, 0.9651], ["O", 0.3246, 0.0511, 0.6835]]}, "structure_after_r2scan": {"lattice_angstrom": [[13.113, 0.0, 0.0], [0.0, 13.113, 0.0], [0.0, 0.0, 32.813]], "sites_fractional": [["In", 0.0262, 0.0351, 0.5062], ["In", 0.2813, 0.2554, 0.4944], ["In", 0.0122, 0.4864, 0.5121], ["In", 0.2578, 0.7219, 0.5092], ["In", 0.5045, 0.0393, 0.5219], ["In", 0.767, 0.3047, 0.5064], ["In", 0.4632, 0.4618, 0.4765], ["In", 0.7692, 0.7392, 0.4895], ["Sb", 0.1317, 0.374, 0.453], ["Sb", 0.3855, 0.1052, 0.4504], ["Sb", 0.1313, 0.8746, 0.4576], ["Sb", 0.3633, 0.6286, 0.4439], ["Sb", 0.6387, 0.375, 0.442], ["Sb", 0.8747, 0.1381, 0.4569], ["Sb", 0.6229, 0.8831, 0.4606], ["Sb", 0.9068, 0.6151, 0.4484], ["In", 0.9993, 0.2496, 0.402], ["In", 0.244, 0.9903, 0.4012], ["In", 0.013, 0.7617, 0.4007], ["In", 0.2417, 0.4963, 0.3977], ["In", 0.4993, 0.2429, 0.4001], ["In", 0.7528, 0.0026, 0.4047], ["In", 0.5085, 0.7588, 0.4023], ["In", 0.763, 0.5117, 0.3983], ["Sb", 0.125, 0.125, 0.3497], ["Sb", 0.375, 0.375, 0.3497], ["Sb", 0.125, 0.625, 0.3497], ["Sb", 0.375, 0.875, 0.3497], ["Sb", 0.625, 0.125, 0.3497], ["Sb", 0.875, 0.375, 0.3497], ["Sb", 0.625, 0.625, 0.3497], ["Sb", 0.875, 0.875, 0.3497], ["In", 0.0, 0.0, 0.2997], ["In", 0.25, 0.25, 0.2997], ["In", 0.0, 0.5, 0.2997], ["In", 0.25, 0.75, 0.2997], ["In", 0.5, 0.0, 0.2997], ["In", 0.75, 0.25, 0.2997], ["In", 0.5, 0.5, 0.2997], ["In", 0.75, 0.75, 0.2997], ["Sb", 0.125, 0.375, 0.2498], ["Sb", 0.375, 0.125, 0.2498], ["Sb", 0.125, 0.875, 0.2498], ["Sb", 0.375, 0.625, 0.2498], ["Sb", 0.625, 0.375, 0.2498], ["Sb", 0.875, 0.125, 0.2498], ["Sb", 0.625, 0.875, 0.2498], ["Sb", 0.875, 0.625, 0.2498], ["In", 0.0, 0.25, 0.1998], ["In", 0.25, 0.0, 0.1998], ["In", 0.0, 0.75, 0.1998], ["In", 0.25, 0.5, 0.1998], ["In", 0.5, 0.25, 0.1998], ["In", 0.75, 0.0, 0.1998], ["In", 0.5, 0.75, 0.1998], ["In", 0.75, 0.5, 0.1998], ["Sb", 0.125, 0.125, 0.1499], ["Sb", 0.375, 0.375, 0.1499], ["Sb", 0.125, 0.625, 0.1499], ["Sb", 0.375, 0.875, 0.1499], ["Sb", 0.625, 0.125, 0.1499], ["Sb", 0.875, 0.375, 0.1499], ["Sb", 0.625, 0.625, 0.1499], ["Sb", 0.875, 0.875, 0.1499], ["In", 0.9963, 0.0025, 0.0995], ["In", 0.2468, 0.2529, 0.1013], ["In", 0.9907, 0.504, 0.0968], ["In", 0.2408, 0.7603, 0.1004], ["In", 0.5021, 0.0015, 0.0976], ["In", 0.7476, 0.2512, 0.0994], ["In", 0.4945, 0.5083, 0.0997], ["In", 0.7511, 0.7463, 0.096], ["Sb", 0.1038, 0.3547, 0.0531], ["Sb", 0.3628, 0.1248, 0.0507], ["Sb", 0.1162, 0.8802, 0.0463], ["Sb", 0.3577, 0.6276, 0.0513], ["Sb", 0.609, 0.3688, 0.0497], ["Sb", 0.8875, 0.1414, 0.048], ["Sb", 0.63, 0.8793, 0.0438], ["Sb", 0.8665, 0.6197, 0.0384], ["In", 0.0156, 0.2346, 0.9833], ["In", 0.2284, 0.0231, 0.9962], ["In", 0.0539, 0.7034, 0.9998], ["In", 0.2244, 0.4864, 0.0077], ["In", 0.4532, 0.2734, 0.002], ["In", 0.7934, 0.9884, 0.002], ["In", 0.449, 0.7937, 0.01], ["In", 0.7535, 0.4444, 0.9948], ["Zr", 0.9898, 0.0182, 0.8302], ["Zr", 0.7938, 0.6403, 0.5842], ["Zr", 0.3375, 0.8003, 0.8451], ["Al", 0.2091, 0.9968, 0.7849], ["O", 0.8263, 0.4918, 0.6083], ["Zr", 0.6844, 0.4108, 0.6159], ["O", 0.3688, 0.2536, 0.5951], ["Zr", 0.6224, 0.8821, 0.6091], ["O", 0.9048, 0.1825, 0.9362], ["Zr", 0.9997, 0.4594, 0.9439], ["O", 0.0482, 0.7812, 0.5985], ["O", 0.2858, 0.836, 0.8998], ["Zr", 0.9098, 0.8585, 0.5871], ["O", 0.2844, 0.5432, 0.95], ["Al", 0.2699, 0.9712, 0.5628], ["O", 0.9583, 0.8587, 0.8425], ["Zr", 0.7534, 0.1276, 0.8389], ["O", 0.7583, 0.8964, 0.8026], ["O", 0.3739, 0.0567, 0.5597], ["Zr", 0.1956, 0.664, 0.7521], ["Zr", 0.8376, 0.7654, 0.8303], ["O", 0.131, 0.9365, 0.8224], ["Zr", 0.3868, 0.1644, 0.7361], ["O", 0.8034, 0.634, 0.7176], ["Zr", 0.2915, 0.3394, 0.6908], ["O", 0.712, 0.2346, 0.7952], ["O", 0.88, 0.7632, 0.7719], ["O", 0.0414, 0.2012, 0.6986], ["O", 0.4783, 0.7633, 0.8163], ["Al", 0.9221, 0.0565, 0.9172], ["O", 0.0915, 0.4413, 0.5706], ["O", 0.8595, 0.0397, 0.869], ["Al", 0.5608, 0.3586, 0.9215], ["O", 0.4774, 0.6237, 0.6364], ["O", 0.0775, 0.6058, 0.6251], ["Zr", 0.1511, 0.0994, 0.6855], ["O", 0.3875, 0.3233, 0.7452], ["O", 0.4499, 0.8468, 0.7023], ["O", 0.8035, 0.9375, 0.6188], ["O", 0.9506, 0.9516, 0.5481], ["O", 0.0434, 0.3135, 0.8075], ["Zr", 0.8763, 0.3192, 0.7975], ["O", 0.2413, 0.3088, 0.8113], ["Zr", 0.8145, 0.2979, 0.9142], ["O", 0.3792, 0.4686, 0.6948], ["O", 0.0788, 0.3416, 0.9408], ["Al", 0.611, 0.6312, 0.6421], ["Al", 0.0818, 0.7296, 0.6489], ["O", 0.1635, 0.3968, 0.7247], ["O", 0.809, 0.6322, 0.8695], ["O", 0.8964, 0.4682, 0.818], ["O", 0.9496, 0.59, 0.5636], ["Al", 0.6419, 0.5227, 0.54], ["O", 0.7942, 0.2083, 0.564], ["O", 0.2959, 0.9476, 0.6161], ["O", 0.4235, 0.7669, 0.9476], ["Zr", 0.979, 0.4736, 0.6122], ["O", 0.1991, 0.3511, 0.6436], ["O", 0.4439, 0.9204, 0.8621], ["O", 0.1801, 0.1294, 0.6249], ["O", 0.1754, 0.9704, 0.7326], ["Zr", 0.299, 0.8825, 0.6754], ["O", 0.7978, 0.0207, 0.7359], ["O", 0.6113, 0.2938, 0.7206], ["O", 0.9669, 0.6448, 0.8245], ["O", 0.8954, 0.1286, 0.8004], ["Al", 0.307, 0.5736, 0.8256], ["O", 0.3691, 0.6797, 0.5593], ["O", 0.1042, 0.1082, 0.7966], ["O", 0.1862, 0.5979, 0.6945], ["O", 0.1651, 0.0403, 0.5457], ["O", 0.5128, 0.332, 0.8699], ["O", 0.4885, 0.4534, 0.9415], ["O", 0.4312, 0.3178, 0.5033], ["Zr", 0.4369, 0.0345, 0.8166], ["Zr", 0.4409, 0.4768, 0.7534], ["O", 0.8784, 0.9682, 0.9523], ["Al", 0.59, 0.2607, 0.7745], ["Zr", 0.4187, 0.7778, 0.7588], ["O", 0.6695, 0.7377, 0.61], ["O", 0.5168, 0.5401, 0.5277], ["O", 0.097, 0.776, 0.7696], ["O", 0.8943, 0.2639, 0.7405], ["Zr", 0.5644, 0.1869, 0.6717], ["O", 0.3157, 0.3662, 0.8987], ["Zr", 0.6042, 0.8719, 0.8184], ["O", 0.6427, 0.9129, 0.6711], ["Al", 0.901, 0.5354, 0.8654], ["O", 0.2379, 0.2022, 0.7162], ["O", 0.4202, 0.1371, 0.8685], ["O", 0.1455, 0.7349, 0.8525], ["O", 0.0195, 0.5603, 0.8933], ["O", 0.3288, 0.6474, 0.8712], ["O", 0.8295, 0.7718, 0.5499], ["O", 0.5247, 0.0074, 0.9342], ["O", 0.1357, 0.6402, 0.5315], ["Zr", 0.3621, 0.1072, 0.6231], ["O", 0.8632, 0.14, 0.6784], ["O", 0.5084, 0.092, 0.6248], ["Zr", 0.4253, 0.5499, 0.5822], ["O", 0.0116, 0.0083, 0.6926], ["Zr", 0.0473, 0.8743, 0.72], ["Zr", 0.2319, 0.3863, 0.5871], ["O", 0.8847, 0.3688, 0.9732], ["O", 0.555, 0.3853, 0.7885], ["Al", 0.1629, 0.1029, 0.9119], ["Al", 0.6707, 0.6563, 0.7403], ["O", 0.2782, 0.7692, 0.7226], ["O", 0.6888, 0.1058, 0.6476], ["O", 0.5174, 0.1019, 0.7152], ["Zr", 0.2932, 0.6919, 0.931], ["O", 0.6331, 0.9924, 0.5644], ["Al", 0.922, 0.2581, 0.5665], ["O", 0.5665, 0.182, 0.5433], ["O", 0.6012, 0.5367, 0.7416], ["Zr", 0.8886, 0.5815, 0.7703], ["Zr", 0.695, 0.4266, 0.7154], ["O", 0.3502, 0.4337, 0.5541], ["Zr", 0.1525, 0.4217, 0.7853], ["O", 0.4212, 0.6343, 0.7321], ["Zr", 0.5528, 0.1238, 0.9017], ["O", 0.6757, 0.7579, 0.8495], ["Al", 0.8633, 0.728, 0.6855], ["O", 0.3631, 0.9226, 0.9908], ["Al", 0.5834, 0.8242, 0.7028], ["O", 0.845, 0.856, 0.703], ["Zr", 0.7822, 0.0029, 0.6738], ["Zr", 0.6692, 0.1367, 0.5861], ["O", 0.2014, 0.2581, 0.5517], ["Al", 0.1389, 0.2195, 0.8228], ["O", 0.4834, 0.8478, 0.5991], ["O", 0.52, 0.2374, 0.9433], ["O", 0.6508, 0.5059, 0.6641], ["Al", 0.0638, 0.6591, 0.5742], ["Zr", 0.4818, 0.3107, 0.5643], ["O", 0.3139, 0.7533, 0.6381], ["O", 0.511, 0.9422, 0.7789], ["Al", 0.0837, 0.6198, 0.8536], ["Zr", 0.917, 0.2862, 0.6766], ["Al", 0.3639, 0.7928, 0.5891], ["O", 0.6515, 0.5627, 0.5927], ["O", 0.7714, 0.349, 0.668], ["O", 0.3316, 0.367, 0.9869], ["Zr", 0.3467, 0.2735, 0.858], ["O", 0.9475, 0.3127, 0.6153], ["Zr", 0.3467, 0.6138, 0.6704], ["O", 0.6088, 0.7806, 0.7548], ["O", 0.4898, 0.1754, 0.7885], ["O", 0.1436, 0.8412, 0.6699], ["O", 0.0451, 0.0548, 0.8906], ["Al", 0.0931, 0.498, 0.7026], ["O", 0.317, 0.8995, 0.7962], ["O", 0.9089, 0.3612, 0.5311], ["O", 0.817, 0.4433, 0.7519], ["O", 0.6288, 0.7025, 0.6881], ["O", 0.8412, 0.2664, 0.854], ["O", 0.0115, 0.1649, 0.5574], ["O", 0.8626, 0.7152, 0.6321], ["O", 0.3022, 0.6944, 0.7965], ["O", 0.6761, 0.3946, 0.5492], ["O", 0.9924, 0.446, 0.6745], ["Zr", 0.9318, 0.1087, 0.7369], ["O", 0.7412, 0.6307, 0.7932], ["Al", 0.5323, 0.4376, 0.8371], ["O", 0.6991, 0.1814, 0.8944], ["O", 0.6895, 0.3699, 0.9381], ["O", 0.2916, 0.8484, 0.5473], ["Al", 0.0773, 0.8152, 0.8216], ["O", 0.4155, 0.4929, 0.8199], ["O", 0.6129, 0.0396, 0.8438], ["O", 0.1705, 0.5332, 0.8313], ["Al", 0.8359, 0.8951, 0.757], ["O", 0.1737, 0.7308, 0.9614], ["O", 0.2759, 0.5185, 0.7706], ["O", 0.0507, 0.5452, 0.7525], ["O", 0.0717, 0.5458, 0.986], ["O", 0.3025, 0.5276, 0.6218], ["Al", 0.1368, 0.1523, 0.5737], ["O", 0.7353, 0.606, 0.5244], ["O", 0.6167, 0.5211, 0.8571], ["O", 0.9996, 0.7302, 0.6923], ["O", 0.4066, 0.2299, 0.673], ["Zr", 0.3891, 0.9277, 0.9298], ["Al", 0.3594, 0.4347, 0.9415], ["O", 0.9625, 0.9541, 0.7674], ["O", 0.5196, 0.4281, 0.6011], ["O", 0.2713, 0.0317, 0.9293], ["O", 0.876, 0.4366, 0.9006], ["O", 0.6115, 0.2681, 0.6146], ["O", 0.2013, 0.1859, 0.8702], ["O", 0.3117, 0.0894, 0.7849], ["Al", 0.6883, 0.6224, 0.8451], ["O", 0.1232, 0.1252, 0.9637], ["O", 0.3162, 0.0418, 0.682]]}, "definitions": "The barrier for holes is the channel's valence edge less the insulator's, and that for electrons is the insulator's conduction edge less the channel's. By our own rule, the glass's valence edge passes over one filled level for every 20 anions, which in oxides usually puts it 0.2 to 0.7 eV under the highest, and with nitrogen can put it further. Its conduction edge passes over up to as many empty levels that are spread over fewer than ten atoms.", "notes_on_the_results": {"caveats": ["The channel has next to no gap in this calculation, and any that the real one has would lower the barrier for electrons."]}, "run_times": ["r²SCAN and HSE06 on the channel's crystal in our DFT code (8 atoms): 59 s on 16 vCPUs (AMD EPYC).", "melt, quench and vibrations of the glass with PET-MAD, 6 runs (112 atoms): 2,454 to 3,212 s each on 4 vCPUs (AMD EPYC).", "r²SCAN relaxation of the glass in our DFT code, 6 runs (112 atoms): 98 to 473 s each on 16 vCPUs (AMD EPYC, Intel Xeon).", "levels of the glass in our DFT code, once with HSE06 and twice with dielectric-dependent PBE0, 6 runs (112 atoms): 279 to 484 s each on 16 vCPUs (AMD EPYC, Intel Xeon).", "melt and quench of the insulator on the channel with PET-MAD, 10 runs (282 atoms): 693 to 4,387 s each on 16 vCPUs (AMD EPYC, Intel Xeon).", "r²SCAN relaxation of the stack in our DFT code, 10 runs (282 atoms): 493 to 1,653 s each on 16 vCPUs (AMD EPYC, Intel Xeon)."]}